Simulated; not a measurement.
{"formula": "Fe2ScTiO6", "space_group": "R3", "property": "band gap and magnetic moments under pressure", "method": {"name": "r²SCAN+U (U = 2.5 eV on Fe and 1.4 eV on Ti), from cells of slightly less and more volume with the shape and atoms relaxed, at 0 K", "program": "dft", "known_error": "In our tests of r²SCAN on nine mostly stiff crystals without moments, the gap's dE/d ln V was on average 1.0 eV from the measured one and its dE/dP 7 meV per GPa, though a soft crystal's error per GPa can be many times that, and those tests say nothing of a magnet's slopes."}, "notes": ["The remaining notes are on the crystal's structure and ground state.", "In our tests on oxides, the gap in r²SCAN with a U missed measured ones by 0.5 eV on average, and was about as often too wide as too narrow.", "r²SCAN+U can choose the wrong magnetic order, or give one to a crystal that really has none."], "caution": "Some of these results are doubtful; see the notes after them.", "values": {"gap_slope_with_pressure_meV_per_GPa": -9.7, "gap_slope_with_log_volume_eV": 1.92, "least_direct_gap_slope_with_log_volume_eV": 1.11, "log_moment_slope_with_log_volume": 0.13, "hydrostatic_bulk_modulus_GPa": 197}, "structure": {"cell": {"a": 5.182, "c": 13.82}, "sites": [["Fe", "3a", 0, 0, 0], ["Fe", "3a", 0, 0, 0.4952], ["Sc", "3a", 0, 0, 0.706], ["Ti", "3a", 0, 0, 0.2069], ["O", "9b", 0.0146, 0.3362, 0.2697], ["O", "9b", 0.0487, 0.6751, 0.7713]], "relaxed_in": "r²SCAN+U (U = 2.5 eV on Fe and 1.4 eV on Ti)", "starting_structure": "a calculated one from the Alexandria database"}, "ground_state": {"method": "r²SCAN+U", "program": "dft", "energy_above_hull_meV_per_atom": 41, "band_gap_eV": 1.0, "magnetic_order": "ferrimagnetic"}, "notes_on_the_results": {"notes": ["With 2% less and more volume (steps of 0.02 in ln V), and the shape and atoms relaxed, in the same magnetic order, the pressure changes by +4.12 and −3.76 GPa, which is a bulk modulus of 197 GPa. Each 1% of volume changes a by 0.29% and c by 0.41%.", "The r²SCAN+U gap changes by −37 meV when squeezed and by +40 meV when stretched, so dE/d ln V is 1.92 eV and dE/dP is −9.7 meV per GPa.", "The least direct gap changes by −19 meV when squeezed and by +25 meV when stretched, so its dE/d ln V is 1.11 eV and its dE/dP is −5.6 meV per GPa.", "The integral of the spin density's size, which is 0.86 μB per atom, changes by −0.27% when squeezed and by +0.26% when stretched, so d ln m/d ln V is 0.13. The net moment doesn't change.", "Its elastic constants didn't settle whether the structure is mechanically stable, and these results are for it with its symmetry kept."]}, "run_times": {"this_property": ["r²SCAN+U relaxation in a fixed cell, 5 runs (10 atoms, 7×7×7 k-mesh, spin-polarised): from 13 s (3 steps) to 30 s (6 steps) on 16 vCPUs (AMD EPYC), summing to 1.8 min.", "r²SCAN+U single point with band energies, 3 runs (10 atoms, 7×7×7 k-mesh, spin-polarised): from 9 s to 11 s (both of those: bands at 45 k-points) on 16 vCPUs (AMD EPYC), summing to 30 s.", "Together these used 36 vCPU-minutes."]}}